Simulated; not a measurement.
{"formula": "C16H18N4S2", "space_group": "P2_1/c", "property": "band gap", "method": {"name": "HSE06, without phonons or spin–orbit coupling, but for the values that name the coupling", "program": "dft", "known_error": ""}, "notes": ["Coordinates of k are in the reciprocal axes of the conventional cell."], "structure": {"cell": {"a": 10.444, "b": 5.965, "c": 13.055, "beta": 104.67}, "sites": [["C", "4e", 0.0431, 0.1954, 0.092], ["C", "4e", 0.0762, 0.0827, 0.1884], ["C", "4e", 0.1411, 0.1882, 0.5601], ["C", "4e", 0.2061, 0.0945, 0.2487], ["C", "4e", 0.2694, 0.1856, 0.6257], ["C", "4e", 0.3743, 0.6904, 0.1373], ["C", "4e", 0.3758, 0.051, 0.5964], ["C", "4e", 0.4428, 0.5685, 0.5097], ["H", "4e", 0.003, -0.012, 0.2162], ["H", "4e", 0.0575, 0.6897, 0.4571], ["H", "4e", 0.1199, 0.1011, 0.4847], ["H", "4e", 0.2362, 0.0085, 0.3245], ["H", "4e", 0.2756, 0.7373, 0.6083], ["H", "4e", 0.3596, 0.0463, 0.5104], ["H", "4e", 0.4004, 0.691, 0.2237], ["H", "4e", 0.4383, 0.1594, 0.8476], ["H", "4e", 0.4727, 0.1253, 0.631], ["N", "4e", 0.3012, 0.2078, 0.2189], ["N", "4e", 0.4678, 0.6691, 0.6029], ["S", "4e", 0.2985, 0.5851, 0.4185]], "relaxed_in": "r²SCAN+rVV10", "starting_structure": "a measured one from the Crystallography Open Database"}, "values": {"band_gap_eV": 3.03, "gap_type": "indirect, but nearly direct", "valence_top_at": "zone-boundary point k = (0, 0.5, 0)", "conduction_bottom_at": "zone-boundary point k = (0.5, 0, 0)", "least_direct_gap_eV": 3.04, "least_direct_gap_at": "zone-boundary point k = (0.5, 0, 0)", "band_gap_with_spin_orbit_eV": 3.03}, "ground_state": {"method": "r²SCAN+rVV10", "program": "dft", "energy_above_hull_meV_per_atom": 184, "band_gap_eV": 2.14, "magnetic_order": "none"}, "notes_on_the_results": {"notes": ["Spin–orbit coupling doesn't change the gap in r²SCAN on this structure, and so is taken not to change HSE06's.", "The remaining notes are on the crystal's structure and ground state.", "Its volume ends 6% smaller than in the measured structure from which it began. The calculation leaves out thermal and zero-point expansion."]}, "run_times": {"this_property": ["HSE06 single point with band energies (80 atoms, 12 k-points, bands at 6 k-points): 52 s on 32 vCPUs (Intel Xeon).", "r²SCAN single point, 2 runs (80 atoms): 6 s (12 k-points) and 13 s (48 k-points) on 16 vCPUs (AMD EPYC).", "r²SCAN single point with band energies, 3 runs (80 atoms, 12 k-points): from 10 s (bands at 10 k-points) to 50 s (bands at 33 k-points) on 16 vCPUs, summing to 88 s.", "r²SCAN+SOC single point with band energies (80 atoms, 12 k-points, with a search for the band edges over many further k-points): 57 s on 16 vCPUs (Intel Xeon).", "Together these used 71 vCPU-minutes.", "Of these, the runs added for a study of the band edges with spin–orbit coupling (methods run: r²SCAN, r²SCAN+SOC) used 44 vCPU-minutes.", "A calculation may also rest on runs that weren't added for it."]}}